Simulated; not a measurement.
{"formula": "Sc4OsCl4", "space_group": "C2/c", "property": "phonon spectrum", "method": {"name": "harmonic phonons by finite displacements in r²SCAN", "program": "The DFT code for the forces and phonopy 4.13 for the interpolation, with our own scripts for the force constants and sums", "known_error": "In our tests of r²SCAN on insulators without moments, the highest optical frequency at Γ, without any longitudinal shift, was typically 1.3% from the measured one (91 crystals) and the entropy at 298 K 1.2% (62), with nine in ten within about 6 and 4%, but one soft polar mode was 30% too low."}, "notes": ["The force constants are from frozen waves at 6 distinct wavevectors, on a superlattice that is at least 12 Å across.", "The LO–TO splitting is from Born charges and ε∞ found by perturbation theory with r²SCAN.", "The sums over the modes are given whether or not the crystal survives to each temperature, and leave out anharmonicity and thermal expansion.", "An instability between the calculated wavevectors could be missed, as could a weak one to a uniform strain.", "The Debye temperature is that of a Debye spectrum with the same mean frequency, and can lie far from the usual one, which rests on the sound waves.", "The dispersion's lines are in the reciprocal axes of the conventional cell, and run from Γ up to the wave that doubles the primitive cell. A point with * is interpolated, which is least sure for the lowest branches, and can make a real mode imaginary. At ζ = 0 the longitudinal modes have their shift for that direction.", "Wavevectors q are in the reciprocal axes of the conventional cell.", "The values leave out spin–orbit coupling.", "The remaining notes are on the crystal's structure and ground state.", "With spin–orbit coupling a gap in r²SCAN is usually too narrow, so it needn't be nearer the real one than the gap without."], "values": {"has_imaginary_modes": false, "highest_frequency_cm-1": 346, "optical_frequencies_at_gamma_cm-1": [90, 101, 111, 114, 115, 116, 119, 124, 127, 136, 138, 143, 154, 154, 155, 158, 161, 167, 171, 174, 176, 180, 188, 188, 190, 190, 194, 197, 204, 207, 210, 210, 211, 215, 219, 219, 221, 221, 224, 225, 234, 243, 247, 254, 264, 266, 274, 277, 282, 284, 328], "frequencies_at_zone_boundary_cm-1": {"q = (1/2, 1/2, 0)": [32, 40, 71, 74, 89, 106, 113, 113, 120, 121, 133, 135, 136, 141, 141, 147, 152, 156, 158, 160, 163, 172, 174, 176, 180, 185, 186, 186, 195, 200, 201, 204, 205, 206, 208, 212, 218, 220, 221, 224, 228, 231, 232, 241, 242, 252, 256, 257, 271, 275, 281, 290, 291, 338], "q = (1, 0, 0)": [58, 58, 73, 74, 89, 91, 118, 119, 119, 128, 129, 134, 136, 138, 141, 148, 154, 156, 158, 158, 164, 170, 175, 175, 177, 180, 186, 190, 195, 200, 201, 203, 203, 208, 213, 214, 220, 220, 220, 226, 228, 231, 232, 240, 245, 252, 253, 263, 266, 266, 280, 284, 290, 346], "q = (0, 0, 1/2)": [70, 70, 73, 73, 109, 109, 118, 118, 132, 132, 138, 138, 142, 142, 145, 145, 148, 148, 156, 156, 160, 160, 176, 176, 180, 180, 185, 185, 193, 193, 196, 196, 203, 203, 206, 206, 215, 215, 226, 226, 229, 229, 240, 240, 261, 261, 264, 264, 275, 275, 283, 283, 291, 291], "q = (1/2, 1/2, 1/2)": [75, 81, 82, 82, 98, 99, 112, 121, 126, 127, 132, 142, 143, 146, 147, 149, 154, 156, 158, 161, 164, 168, 172, 174, 178, 179, 183, 186, 188, 190, 193, 194, 200, 202, 204, 206, 212, 219, 224, 225, 232, 233, 244, 245, 254, 256, 259, 261, 267, 269, 283, 284, 297, 298], "q = (1, 0, 1/2)": [86, 86, 86, 86, 91, 91, 117, 117, 125, 125, 141, 141, 144, 144, 150, 150, 157, 157, 161, 161, 166, 166, 170, 170, 178, 178, 187, 187, 190, 190, 193, 193, 196, 196, 201, 201, 218, 218, 228, 228, 230, 230, 246, 246, 251, 251, 261, 261, 266, 266, 283, 283, 299, 299]}, "dispersion_cm-1": {"(ζ, 0, 0)": {"ζ = 0": [0, 0, 0, 90, 101, 111, 114, 115, 116, 119, 124, 127, 136, 138, 143, 154, 154, 155, 158, 161, 167, 171, 174, 176, 180, 189, 189, 189, 190, 194, 197, 204, 209, 210, 211, 212, 219, 219, 221, 221, 224, 225, 234, 237, 243, 247, 264, 266, 274, 277, 282, 284, 303, 328], "ζ = 1/2*": [37, 45, 56, 78, 98, 103, 113, 114, 119, 124, 124, 135, 135, 139, 145, 147, 151, 154, 156, 168, 168, 171, 171, 175, 180, 183, 186, 188, 195, 199, 199, 202, 206, 207, 207, 215, 219, 221, 222, 223, 226, 229, 233, 239, 245, 249, 255, 260, 270, 277, 281, 286, 294, 338], "ζ = 1": [58, 58, 73, 74, 89, 91, 118, 119, 119, 128, 129, 134, 136, 138, 141, 148, 154, 156, 158, 158, 164, 170, 175, 175, 177, 180, 186, 190, 195, 200, 201, 203, 203, 208, 213, 214, 220, 220, 220, 226, 228, 231, 232, 240, 245, 252, 253, 263, 266, 266, 280, 284, 290, 346]}, "(0, ζ, 0)": {"ζ = 0": [0, 0, 0, 90, 101, 111, 114, 115, 117, 119, 124, 127, 136, 138, 143, 154, 154, 155, 158, 161, 167, 172, 174, 176, 180, 188, 189, 189, 190, 194, 197, 204, 207, 210, 211, 212, 215, 219, 219, 221, 224, 225, 233, 236, 243, 254, 264, 266, 273, 277, 282, 284, 306, 328], "ζ = 1/2*": [35, 42, 55, 76, 94, 105, 113, 115, 118, 121, 130, 133, 135, 138, 142, 147, 149, 152, 165, 168, 168, 171, 174, 175, 180, 182, 184, 190, 194, 198, 201, 201, 204, 206, 210, 210, 219, 219, 221, 223, 228, 229, 238, 240, 242, 252, 258, 258, 270, 272, 282, 285, 294, 339], "ζ = 1": [58, 58, 73, 74, 89, 91, 118, 119, 119, 128, 129, 134, 136, 138, 141, 148, 154, 156, 158, 158, 164, 170, 175, 175, 177, 180, 186, 190, 195, 200, 201, 203, 203, 208, 213, 214, 220, 220, 220, 226, 228, 231, 232, 240, 245, 252, 253, 263, 266, 266, 280, 284, 290, 346]}, "(0, 0, ζ)": {"ζ = 0": [0, 0, 0, 90, 101, 111, 114, 115, 116, 119, 124, 127, 136, 138, 143, 154, 154, 155, 158, 162, 167, 171, 176, 180, 188, 189, 189, 190, 194, 197, 204, 207, 210, 210, 211, 215, 219, 219, 221, 221, 224, 224, 234, 243, 247, 252, 261, 264, 266, 274, 279, 282, 284, 328], "ζ = 1/4*": [34, 35, 71, 93, 101, 103, 117, 117, 121, 126, 128, 129, 135, 140, 143, 150, 152, 155, 158, 160, 168, 171, 176, 176, 181, 183, 187, 187, 192, 197, 199, 203, 203, 207, 212, 212, 214, 219, 221, 222, 224, 229, 238, 242, 252, 255, 265, 269, 272, 272, 275, 281, 287, 315], "ζ = 1/2": [70, 70, 73, 73, 109, 109, 118, 118, 132, 132, 138, 138, 142, 142, 145, 145, 148, 148, 156, 156, 160, 160, 176, 176, 180, 180, 185, 185, 193, 193, 196, 196, 203, 203, 206, 206, 215, 215, 226, 226, 229, 229, 240, 240, 261, 261, 264, 264, 275, 275, 283, 283, 291, 291]}}, "density_of_states": {"bin_width_cm-1": 20, "percent_of_modes": [0, 1, 2, 3, 3, 7, 8, 10, 12, 13, 11, 10, 7, 6, 5, 1, 1, 0]}, "mean_frequency_cm-1": 185, "mean_frequency_by_element_cm-1": {"Sc": 212, "Os": 140, "Cl": 169}, "debye_temperature_of_the_mean_frequency_K": 355, "widest_gap_cm-1": 0, "zero_point_energy_meV_per_atom": 34.4, "vibrational_free_energy_meV_per_atom": {"50 K": 34, "100 K": 31, "200 K": 15, "298 K": -11, "600 K": -135, "1000 K": -359}, "vibrational_entropy_J_per_K_mol_atoms": {"50 K": 2.1, "100 K": 8.8, "200 K": 21.5, "298 K": 30.4, "600 K": 47.2, "1000 K": 59.8}, "isochoric_heat_capacity_J_per_K_mol_atoms": {"50 K": 5.2, "100 K": 14.4, "200 K": 21.3, "298 K": 23.2, "600 K": 24.5, "1000 K": 24.8}, "isochoric_specific_heat_at_298_K_J_per_g_K": 0.408, "mean_on_site_force_constant_N_per_m": {"Sc": 129, "Os": 257, "Cl": 65}, "rms_displacement_along_one_axis_at_298_K_Å": {"Sc": 0.085, "Os": 0.068, "Cl": 0.107}, "rms_displacement_along_one_axis_at_0_K_Å": {"Sc": 0.046, "Os": 0.028, "Cl": 0.056}, "rms_displacement_by_axis_at_298_K_Å": {"Sc": {"a": 0.087, "b": 0.086, "c": 0.083}, "Os": {"a": 0.072, "b": 0.071, "c": 0.062}, "Cl": {"a": 0.108, "b": 0.105, "c": 0.107}}}, "structure": {"cell": {"a": 11.408, "b": 11.266, "c": 6.147, "beta": 90.77}, "sites": [["Sc", "8f", 0.0774, 0.1822, 0.484], ["Sc", "8f", 0.1803, 0.0772, 0.0135], ["Os", "4e", 0, 0.9903, 0.25], ["Cl", "8f", 0.1205, 0.3025, 0.1011], ["Cl", "8f", 0.1944, 0.3867, 0.6022]], "relaxed_in": "r²SCAN", "starting_structure": "a calculated one from the Materials Project"}, "ground_state": {"method": "r²SCAN", "program": "dft", "energy_above_hull_meV_per_atom": 0, "magnetic_order": "none"}, "notes_on_the_results": {"notes": ["The optical frequencies at Γ are without the shift of the longitudinal modes, which takes none above the highest.", "The zone's boundary is listed only where a wave doubles the cell. The softest mode there has 44% of its kinetic energy on Os, 36% on Sc and 20% on Cl.", "The spectrum has no gap wider than 6 cm⁻¹.", "The remaining notes are on the crystal's structure and ground state.", "At its size, the gap in r²SCAN is typically 20 to 40% too narrow, by our tests, and can be under half the real one."]}, "run_times": {"this_property": ["r²SCAN single point, 125 runs: from 16 s (18 atoms, 128 k-points) to 3.2 min (36 atoms, 64 k-points) on 16 vCPUs, summing to 3.4 h.", "r²SCAN DFPT permittivity and Born charges with their ground state (18 atoms, 54 k-points, further k-points of its own for the field's response): 28 s on 16 vCPUs (Intel Xeon).", "phonopy, phonon spectrum and thermal properties from given force constants (18 atoms): 6 s on 4 vCPUs (AMD EPYC).", "phonopy, phonon density of states from given force constants (18 atoms): 3 s on 4 vCPUs (AMD EPYC).", "phonopy, phonon dispersion from given force constants (18 atoms): 2 s on 4 vCPUs (AMD EPYC).", "Together these used 54 vCPU-hours."]}}